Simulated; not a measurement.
{"property": "adsorption energy", "adsorbate": "COS", "adsorbate_name": "carbonyl sulfide", "adsorbate_formula": "COS", "surface": "bare NiAl(110)", "series": ["Adsorption of COS on bare silicides and aluminides, changing the compound"], "definition": "The energy of the slab with one adsorbate, less those of the relaxed clean slab and the free adsorbate, so that a negative one means binding. It has no zero-point, thermal or spin–orbit term.", "method": "Plane-wave PAW DFT, with a dipole correction and Gaussian smearing of 0.2 eV, extrapolated to none. r²SCAN+rVV10 relaxed the slabs at a cutoff of 570 eV with a shifted 2×2 mesh, and their energies are single points with a Γ-centred 3×3 mesh. rev-vdW-DF2 and vdW-DF2 each relaxed the lowest structure and its references again, with no search of its own (so a looser form may be lower in it) and with the slab scaled to its own lattice, at 510 eV (570 for vdW-DF2). The free adsorbate is in a box, at Γ with 0.01 eV of smearing. The DFT code's cutoffs are the middle of a smooth edge, and its single points have its search for lower electronic states. The slab's runs have no spin.", "slab": "The slab was cut from the bulk crystal, with 4 atomic layers. The lowest 2 are held at the bulk's places. Its cell has 32 Ni and 32 Al, and one adsorbate on one side, which is 1.08 per nm².", "search": "The learned potential PET-MAD with D3 and another learned potential proposed poses from 208 starts and 24 further moves. DFT took a few steps in 12 trials, and went on to relax 6. The search was for the whole molecule, and didn't look for its reactions, whose products may lie much lower. Starts were put in contact, so a barrier may lie between the gas and a structure here.", "known_errors": "Against 16 measured energies of NH₃ and small organic molecules on Cu, Ag, Au and Pt, r²SCAN+rVV10 failed our check. It missed them by 0.22 eV on average (31% of their mean), always binding too strongly, and changes between like cases by 0.22 eV (42%). The other methods' errors in the energies were 11% in rev-vdW-DF2, 34% in vdW-DF2 and 55% in RPBE (4 cases). Against the RPA on its own structures, on Cu, Ru, Mo and TiN, r²SCAN+rVV10 bound molecules more strongly by 0.42 eV on average (44%, in 38 cases), and atoms and radicals by 0.45 eV (12%, in 17). rev-vdW-DF2 did so by 21% and 13%. In 70 random cases, two searches that were at least as thorough as this one differed by over 0.05 eV in five (by up to 1.2 eV, or about 50%), and in a sixth only one of them found a minimum with the molecule whole. So a lower structure is missed in a few per cent or more. In 25 cases, 1.3 to 2 times the area moved the energy by 0.02 eV on average (1%), and 0.19 at most. On ten metallic faces two more held layers moved CO's and O's energies by 0.06 eV on average (2%), and by 0.13 at most.", "adsorption_energy_eV": {"r²SCAN+rVV10": -1.2, "rev-vdW-DF2": -1.05, "vdW-DF2": -0.26}, "agreement": "The 3 functionals agree on the sign. They span 0.94 eV, or 78% of r²SCAN+rVV10's value.", "lower_product_from_another_start": {"about": "So in r²SCAN+rVV10 the whole adsorbate is at best metastable. The barrier to this wasn't calculated and may be high, and other products may lie lower.", "binding": "It is split into CO (bonded to the surface's Ni) and S (bonded to the surface's Al and Ni). Within the adsorbate 1 S–C bond opened.", "energy_from_the_same_zero_eV": {"r²SCAN+rVV10": -2.75, "rev-vdW-DF2": -2.43, "vdW-DF2": -1.68}}, "log10_of_the_desorption_rate_per_s": {"about": "Only an estimate, which takes the binding energy for the barrier. Its prefactor of 1e16 per second is assumed, and could be off by two or three powers of ten. Each 0.1 eV of error in the energy is about another, and r²SCAN+rVV10 mostly binds too strongly, so the true rate is probably higher, and may lie outside the range. A reaction may come first.", "150 °C": {"r²SCAN+rVV10": 2, "range_over_the_functionals": [2, 13]}, "300 °C": {"r²SCAN+rVV10": 5, "range_over_the_functionals": [5, 14]}}, "in_r²SCAN+rVV10": {"geometry": {"about": "A bond here is a distance within 0.4 Å of the sum of two covalent radii, or 0.3 Å with H.", "binding": "Its C is bonded to 2 Ni of the surface; its O is bonded to 1 Al of the surface; its S is bonded to 1 Al and 1 Ni of the surface.", "bonds_to_the_surface": {"adsorbate C (which had bonds to 1 O and 1 S) to surface Ni": {"ang": [1.89, 2.3], "bond_index_ICOBI": [0.47, 0.19]}, "adsorbate O (which had bonds to 1 C) to surface Al": {"ang": [1.86], "bond_index_ICOBI": [0.39]}, "adsorbate S (which had bonds to 1 C) to surface Ni": {"ang": [2.36], "bond_index_ICOBI": [0.2]}, "adsorbate S (which had bonds to 1 C) to surface Al": {"ang": [2.35], "bond_index_ICOBI": [0.61]}}, "height_of_its_lowest_C_over_the_outermost_Al_and_Ni_ang": 1.43, "its_most_changed_bonds_free_and_adsorbed_ang": {"S–C": [[1.557, 1.777]], "C–O": [[1.158, 1.3]]}, "angles_free_and_adsorbed_deg": {"at its bonded C": [[180.0], [117.2]]}, "largest_move_in_the_slab_but_for_H_ang": {"Al": 0.25}, "shortest_distance_to_its_periodic_images_ang": 7.41}, "parts_of_the_energy_eV": {"straining_the_slab": 0.36, "straining_the_adsorbate": 3.54, "joining_the_two_in_those_shapes": -5.1}, "rVV10's_term_within_the_whole_eV": -0.3, "bader_charges_e": {"net_on_the_adsorbate's_atoms": -1.55, "at_its_closest_bonds_before_and_after": {"adsorbate O (which had bonds to 1 C)": [-1.13, -1.32], "adsorbate S (which had bonds to 1 C)": [0.56, -0.53], "surface Al": [1.51, 1.98], "adsorbate C (which had bonds to 1 O and 1 S)": [0.57, 0.3]}}, "dipole_of_the_free_adsorbate_debye": 0.8, "work_function_clean_and_covered_eV": [4.87, 5.03], "d_band_centre_of_the_clean_site_from_the_fermi_level_eV": {"Ni": -1.65}, "vibrations": {"about": "Harmonic and unscaled. The slab is fixed but for atoms bonded to the adsorbate (unless 6.5 or more times as heavy as their partner), so some modes are partly the slab's. The zero-point change is with all of it fixed. The adsorbed list has only modes with over 12% of their kinetic energy on the adsorbate, so it may lack the Al–S stretching against the surface, in which mostly the slab's lighter atom moves. Modes against the surface are rough, and those under 100 cm⁻¹ aren't listed.", "free_per_cm": [2116, 891, 528, 527], "adsorbed_per_cm": [1229, 771, 560, 440, 407, 383, 317, 245, 225, 221, 201, 173, 163, 147, 136, 129, 128, 110], "change_of_zero_point_energy_on_adsorption_eV": 0.0}, "other_relaxed_structures": [{"binding": "Its C is bonded to 1 Ni of the surface; its S is bonded to 1 Al and 1 Ni of the surface; its O is bonded to 1 Al of the surface.", "closest_bonds": ["adsorbate C (which had bonds to 1 O and 1 S) to surface Ni, 1.83 Å", "adsorbate S (which had bonds to 1 C) to surface Ni, 2.33 Å"], "energy_from_the_same_zero_eV": -1.08}, {"binding": "Its C is bonded to 1 Al and 1 Ni of the surface; its S is bonded to 1 Al and 2 Ni of the surface; its O is bonded to 1 Al of the surface.", "closest_bonds": ["adsorbate C (which had bonds to 1 O and 1 S) to surface Al, 1.97 Å", "adsorbate C (which had bonds to 1 O and 1 S) to surface Ni, 2.01 Å"], "energy_from_the_same_zero_eV": -1.03}], "structure": {"about": "In Å, from the slab's nearest atom, with z along the outward normal.", "cell_ang": [[11.43, 0.0, 0.0], [-5.715, 8.082, 0.0], [0.0, 0.0, 23.0]], "adsorbate": ["O 0.11 -0.70 1.72", "C 0.28 -1.87 1.19", "S -0.74 -3.19 1.79"], "nearest_atoms_of_the_slab": ["Al 0.00 0.00 0.00", "Ni 1.41 -2.21 -0.29", "Ni -1.46 -2.27 -0.25", "Al 0.01 -4.38 -0.09", "Al -2.91 -4.26 -0.20", "Al 2.88 -0.20 -0.19", "Al -0.02 -2.23 -2.24", "Ni 1.47 1.85 -0.39", "Al -2.90 -0.20 -0.16", "Ni -1.49 1.85 -0.37", "Al 2.85 -4.22 -0.14", "Ni -1.48 -6.29 -0.39"]}}, "as_the_other_functionals_relaxed_it": {"rev-vdW-DF2": {"lattice_longer_by_percent": 0.8, "bond_from_its_C_to_Ni_ang": 1.91}, "vdW-DF2": {"lattice_longer_by_percent": 2.8, "binding": "Its C is bonded to 1 Ni of the surface; its O is bonded to 1 Al of the surface; its S is bonded to 1 Al and 1 Ni of the surface.", "bond_from_its_C_to_Ni_ang": 1.93}}, "orbital_levels_from_the_vacuum_eV": {"about": "An empty level within 1.2 eV of the vacuum is left out.", "r²SCAN+rVV10": {"free_adsorbate": {"highest_filled": -7.72, "lowest_empty": -1.66}}}, "runs_below": "They are those on the slab with its adsorbate, and any that ran out of memory. The references' had like inputs, and are left out with their warnings. The first steps were stopped after six on purpose, which the DFT code can call a failure.", "run_times": ["relaxations with a learned potential, and not DFT (67 atoms): 36 s on one shared H100.", "search for poses with the learned potential PET-MAD-S 1.6.0 and D3 (67 atoms): 635 s on 16 vCPUs (AMD EPYC).", "r²SCAN+rVV10 first steps from several poses in the DFT code, 4 runs (67 atoms): 235 to 459 s each on 8 vCPUs (AMD EPYC, Intel Xeon).", "r²SCAN+rVV10 relaxation, 2 runs (67 atoms): 34 to 77 s each on 8 vCPUs (AMD EPYC).", "r²SCAN+rVV10 forces at displaced structures, for vibrations, in the DFT code (67 atoms): 2,718 s on 8 vCPUs (Intel Xeon).", "r²SCAN+rVV10 single point, 4 runs (67 atoms): 323 to 1,168 s each on 8 vCPUs (Intel Xeon).", "rev-vdW-DF2 relaxation, 2 runs (67 atoms): 84 to 304 s each on 8 vCPUs (Intel Xeon).", "rev-vdW-DF2 single point, 2 runs (67 atoms): 59 to 194 s each on 8 vCPUs (AMD EPYC, Intel Xeon).", "vdW-DF2 relaxation, 2 runs (67 atoms): 392 to 519 s each on 8 vCPUs (Intel Xeon).", "vdW-DF2 single point, 2 runs (67 atoms): 58 to 92 s each on 8 vCPUs (AMD EPYC)."]}